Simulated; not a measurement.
{"formula": "Ag2Pd3O8", "space_group": "C2/m", "property": "orbital make-up of the electronic states", "method": {"name": "r²SCAN, with Löwdin's projections of the states", "program": "our DFT code", "known_error": "In our tests on 61 crystals, our DFT code and VASP agreed within 0.05 eV on a centre and 1 point on a share nine times in ten, but another choice of orbitals often changes a share by 10 to 60% of itself, and typically moves a centre by 0.1 eV, or by 0.3 for an early metal's d and 0.7 for a metal's p."}, "notes": ["Our DFT code projects the states on free atoms' orbitals, made orthogonal by Löwdin's method, and our own script averages over energy, so counts and shares are approximate.", "A shell's centre is the mean energy of the middle 80% of its filled states, over all its element's atoms, and its marks are the means around their 10% and 90% points. Its count includes its share of the bonds, so a formally empty shell has one too.", "What a shell has below the lowest energy that is counted, as in the 2s bands of N, O and F, is left out, so its count can be short.", "Energies are from the Fermi level, and states are counted down to −12 eV. A shell may have gaps between its marks, so its centre is a mean and needn't be a level. Weight in a distant band can pull a mark far out, and the centre too.", "Densities of states are of both spins, and are converged to about 5%, except beside narrow peaks and in dips. Those at the Fermi level are averaged over about 0.1 eV, so beside a steep edge they take in its tail.", "The rest of the states lies in shells that aren't named, such as most elements' outer s, or in no orbital, as between the atoms. Most metals' empty p shells aren't projected on, so their neighbours' counts and shares take in part of that weight.", "The remaining notes are on the crystal's structure and ground state.", "Without a U, r²SCAN can turn an insulating oxide or halide with moments into a metal.", "r²SCAN can give a metal moments that are too large, or that the real one lacks, and can choose the wrong order."], "caution": "The crystal's structure or ground state is in some doubt; see the notes after the results.", "structure": {"cell": {"a": 10.709, "b": 6.099, "c": 5.164, "beta": 106.54}, "sites": [["Ag", "4i", 0.2837, 0, 0.8847], ["Pd", "2a", 0, 0, 0], ["Pd", "4h", 0, 0.2541, 0.5], ["O", "4i", 0.0989, 0, 0.3934], ["O", "4i", 0.397, 0, 0.5753], ["O", "8j", 0.1124, 0.2215, 0.8801]], "relaxed_in": "r²SCAN", "starting_structure": "a calculated one from the Alexandria database"}, "values": {"filled_shells": {"Ag 4d": {"electrons_per_atom": 9.5, "centre_eV": -2.68, "lower_mark_eV": -5.0, "upper_mark_eV": -0.9}, "Pd 4d": {"electrons_per_atom": 7.9, "centre_eV": -4.13, "lower_mark_eV": -6.7, "upper_mark_eV": -1.2}, "O 2p": {"electrons_per_atom": 4.8, "centre_eV": -3.68, "lower_mark_eV": -6.5, "upper_mark_eV": -0.8}}, "states_at_the_fermi_level_per_eV_per_atom": 0.38, "mean_states_per_eV_per_atom_in_ranges_from_the_fermi_level": {"−1.5 to 0 eV": 0.83, "−0.3 to 0 eV": 0.47, "0 to 0.3 eV": 0.39, "0 to 1.5 eV": 0.16}, "shares_at_the_fermi_level_percent": {"O 2p": 58, "Ag 4d": 23, "Pd 4d": 16, "the rest": 3}, "states_at_the_fermi_level_per_eV_per_atom_of_its_element": {"Ag 4d": 0.56, "Pd 4d": 0.27, "O 2p": 0.35}}, "ground_state": {"method": "r²SCAN", "program": "our DFT code", "energy_above_hull_meV_per_atom": 63, "magnetic_order": "ferromagnetic", "kind_of_order_is_decided_in_this_method": false}, "notes_on_the_results": {"notes": ["Within 1.5 eV of the Fermi level the density of states, per eV and atom and averaged over about 0.1 eV, is highest (1.32) at −1.25 eV. Unaveraged, it is under 0.002, as in a gap or a very light band, from about +0.52 to +1.27 eV.", "The remaining notes are on the crystal's structure and ground state.", "The magnetic order is undecided, since the lowest states are too close to rank with confidence."]}, "run_times": {"this_property": ["Our DFT code, r²SCAN single point with density of states (13 atoms, 7×7×7 k-mesh, 13×13×13 k-mesh for the density of states, spin-polarised): 1.7 min on 16 vCPUs (AMD EPYC)."]}}